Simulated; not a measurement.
{"formula": "C15H10Cl2N2O2", "space_group": "P-1", "property": "refractive index and optical absorption", "method": {"name": "r²SCAN+rVV10 by independent particles, moved to HSE06's gap, without excitons, local fields, phonons or spin–orbit coupling", "program": "dft", "known_error": "In our tests on three crystals of molecules or rare-gas atoms the refractive index was 6 to 9% too high, partly because their relaxed cells are denser than the measured ones."}, "notes": ["Local fields, which are strong in a molecule or a molecular ion, would lower the index most along its bonds, and can halve the birefringence, though they hardly changed a carbonate's.", "The onsets rest on HSE06's gap, which is too narrow in such crystals, and leave out excitons, which lower a real edge and so take back much of that error, or reverse it. In our two tests, that gap lay 0.3 and 0.4 eV above the measured edge of absorption.", "Coordinates of k are in the reciprocal axes of the conventional cell.", "The remaining notes are on the crystal's structure and ground state.", "In a crystal of molecules, the gap in r²SCAN+rVV10 was typically 35 to 45% narrower than by G₀W₀ in our tests."], "structure": {"cell": {"a": 6.258, "b": 6.912, "c": 16.387, "alpha": 81.94, "beta": 84.55, "gamma": 73.59}, "sites": [["C", "2i", 0.0045, 0.3635, 0.4223], ["C", "2i", 0.0628, 0.7615, 0.9064], ["C", "2i", 0.0978, 0.4718, 0.2796], ["C", "2i", 0.1198, 0.4112, 0.7288], ["C", "2i", 0.1143, 0.8967, 0.761], ["C", "2i", 0.1196, 0.7165, 0.9879], ["C", "2i", 0.1595, 0.3581, 0.3552], ["C", "2i", 0.1834, 0.0045, 0.611], ["C", "2i", 0.1996, 0.837, 0.8452], ["C", "2i", 0.2133, 0.5172, 0.5858], ["C", "2i", 0.2746, 0.4066, 0.6614], ["C", "2i", 0.2696, 0.8928, 0.6877], ["C", "2i", 0.3165, 0.7493, 0.0081], ["C", "2i", 0.398, 0.8664, 0.8668], ["C", "2i", 0.456, 0.8229, 0.9484], ["H", "2i", 0.0129, 0.6589, 0.0355], ["H", "2i", 0.0067, 0.0936, 0.6145], ["H", "2i", 0.0555, 0.2725, 0.4801], ["H", "2i", 0.0902, 0.2605, 0.1116], ["H", "2i", 0.171, 0.3234, 0.7873], ["H", "2i", 0.2199, 0.4658, 0.2281], ["H", "2i", 0.3342, 0.5121, 0.5338], ["H", "2i", 0.4212, 0.1528, 0.4218], ["H", "2i", 0.3934, 0.1507, 0.0339], ["H", "2i", 0.5066, 0.9268, 0.821], ["O", "2i", 0.0881, 0.0496, 0.2472], ["O", "2i", 0.2975, 0.0045, 0.5454], ["N", "2i", 0.3773, 0.2359, 0.3657], ["N", "2i", 0.4776, 0.7791, 0.6962], ["Cl", "2i", 0.3873, 0.703, 0.11], ["Cl", "2i", 0.4538, 0.7393, 0.3262]], "relaxed_in": "r²SCAN+rVV10", "starting_structure": "a measured one from the Crystallography Open Database"}, "values": {"refractive_index_at_long_wavelengths": 1.92, "electronic_permittivity": 3.76, "refractive_index_at_589_nm": 2.09, "refractive_index_at_589_nm_by_polarisation": {"at 14° from b": 1.62, "nearly perpendicular to the ab plane": 2.05, "at 28° from a": 2.6}, "birefringence_at_long_wavelengths": 0.638, "birefringence_at_589_nm": 0.98, "abbe_number": 4.2, "onset_of_direct_absorption_at_1_per_μm_eV": 2.8, "onset_above_band_gap_eV": 0.0, "onset_of_direct_absorption_at_10_per_μm_eV": 2.81, "direct_absorption_at_589_nm_per_μm": 0, "efficiency_of_an_ideal_solar_cell_0.5_μm_thick_by_direct_absorption_percent": 7.1}, "ground_state": {"method": "r²SCAN+rVV10", "program": "dft", "energy_above_hull_meV_per_atom": 356, "magnetic_order": "none"}, "notes_on_the_results": {"notes": ["Every transition is moved up by 0.69 eV, which makes the least direct gap 2.80 eV, as in HSE06. That is also its band gap.", "The transition across r²SCAN+rVV10's least direct gap, at the zone-boundary point k = (0, 0.5, 0), is allowed: its Kane energy 2|p|²/m is 1.40 eV, as a mean over polarisations. Several states lie at each end, and the Kane energy is summed over those at one end.", "Some polarisation reaches 1 per μm at 2.80 eV, and at 3.67 eV all of them do, a spread of 0.87 eV. The first polarisation lies at 34° from a and the last at 10° from b, 81° apart.", "Up to 10 eV, the mean ε₂, smoothed by 0.1 eV, has peaks of 5.4 at 2.9 eV, 1.4 at 3.8 eV, 2.8 at 4.5 eV and 2.8 at 6.0 eV.", "The mean indices, the absorption, its onsets and the efficiency are from n and k averaged over the three principal polarisations, whose permittivities are the eigenvalues of the complex tensor. The electronic permittivity is the mean of those eigenvalues in the static limit, and so needn't be the mean index squared.", "Sunlight (AM1.5G) offers 3.1 mA/cm² above the band gap of 2.80 eV, of which a film 500 nm thick on a mirror, with no reflection at its front, absorbs 3.1. With only the radiative loss of a perfect absorber with that gap, a film's efficiency would be 7.1%.", "The remaining notes are on the crystal's structure and ground state.", "Its volume ends 7% smaller than in the measured structure from which it began. The calculation leaves out thermal and zero-point expansion."]}, "run_times": {"this_property": ["HSE06 single point with band energies (62 atoms, 16 k-points, bands at 4 k-points): 59 s on 32 vCPUs (Intel Xeon).", "r²SCAN+rVV10 single point with independent-particle optics (62 atoms, 32 k-points, 16-point k-mesh for the optics, 263 bands, k·p interpolation between the k-points): 24 s on 16 vCPUs (AMD EPYC).", "r²SCAN+rVV10 single point with independent-particle optics (62 atoms, 32 k-points, 1 k-point for the optics, 82 empty bands): 19 s on 16 vCPUs (AMD EPYC).", "Together these used 43 vCPU-minutes."]}}